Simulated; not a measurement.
{"formula": "YV6Ge6", "space_group": "P6/mmm", "property": "relaxed structure and formation energy", "method": {"name": "r²SCAN", "program": "dft", "known_error": "On alloys and other crystals with few anions or none in our tests, it missed measured formation enthalpies by 0.05 eV per atom and volumes by 1.5% on average. Its competing phases and elements may have used any of our builds. Put on one zero, their energies agreed within 0.13 meV per atom in nine of ten, but about one magnetic run in fifty ended in another state."}, "notes": ["A learned potential took the relaxation's first steps, and DFT finished it. No distortion of lower symmetry was looked for, except any that an order of spins or orbitals brings, so the crystal may be unstable against one.", "The hull is built from a list of measured and predicted phases of these elements, in the same method. Most of those were relaxed by a learned potential and then loosely by DFT, which in a few left the potential's cell as it was.", "In our tests the cohesive energies of 22 transition metals missed by 0.4 eV per atom on average, and a compound carries its elements' errors in proportion.", "The states at the Fermi level are averaged over about 0.1 eV.", "A label such as Ge1 counts that element's sites, in the structure's order.", "The formation energy is relative to hcp Y (ferromagnetic in r²SCAN, unlike the real metal; the moments lower that metal by about 40 meV per Y atom), bcc V and diamond Ge.", "Our list of phases has no other structure of this formula, so none was compared."], "values": {"formation_energy_eV_per_atom": -0.47, "energy_above_hull_meV_per_atom": 0, "cohesive_energy_eV_per_atom": 4.73, "band_gap_eV": 0.0, "states_at_fermi_level_per_eV_per_atom": 0.28, "unenhanced_sommerfeld_coefficient_mJ_per_K2_per_mol_of_atoms": 0.66, "density_g_per_cm3": 6.92, "volume_Å3_per_atom": 15.33, "magnetic_order": "none", "dimensions_of_bonding": 3, "is_polar": false, "nearest_neighbours_Å": {"V–Ge": 2.58, "Ge–Ge": 2.69, "Y–Ge": 2.87}, "neighbours": {"Y": "8 Ge (2 at 2.87 and 6 at 3.02 Å) and 12 V at 3.36 Å", "V": "6 Ge (2 at 2.58, 2 at 2.60 and 2 at 2.72 Å), 4 V at 2.61 Å and 2 Y at 3.36 Å", "Ge1": "6 V at 2.60 Å, 3 Y at 3.02 Å and 3 Ge at 3.02 Å", "Ge2": "6 V at 2.58 Å and 3 Ge at 3.02 Å", "Ge3": "1 Ge at 2.69 Å, 6 V at 2.72 Å and 1 Y at 2.87 Å"}, "lowest_mixture_of_other_formulas": [{"formula": "V5Ge3", "space_group": "I4/mcm", "share_of_atoms": 0.739, "formation_energy_eV_per_atom": -0.422, "structure_is_from": "the Materials Project"}, {"formula": "Y3Ge5", "space_group": "Fdd2", "share_of_atoms": 0.205, "formation_energy_eV_per_atom": -0.774, "structure_is_from": "the Materials Project"}, {"formula": "Ge", "share_of_atoms": 0.056}], "energy_above_that_mixture_meV_per_atom": 0}, "structure": {"cell": {"a": 5.225, "c": 8.429}, "sites": [["Y", "1a", 0, 0, 0], ["V", "6i", 0.5, 0, 0.2516], ["Ge", "2c", "1/3", "2/3", 0], ["Ge", "2d", "1/3", "2/3", 0.5], ["Ge", "2e", 0, 0, 0.3406]], "relaxed_in": "r²SCAN", "before_relaxation": {"source": "a guess, made by putting other elements into another crystal's structure, and relaxing or resizing it with learned potentials", "space_group": "P6/mmm", "cell": {"a": 5.228, "c": 8.408}, "sites": [["Y", "1a", 0, 0, 0], ["V", "6i", 0.5, 0, 0.2507], ["Ge", "2c", "1/3", "2/3", 0], ["Ge", "2d", "1/3", "2/3", 0.5], ["Ge", "2e", 0, 0, 0.3425]]}}, "notes_on_the_results": {"notes": ["The relaxed crystal is itself among the listed phases, one built by analogy with a form of YMn₆Ge₆.", "No lower state came from starting with parallel spins."]}, "run_times": {"relaxation_and_ground_state": ["The learned potential PET-OMat, first guess at the structure, which DFT may not use (13 atoms): 8 s on 4 vCPUs (AMD EPYC).", "r²SCAN single point, 5 runs (13 atoms): from 10 s (245 k-points, light settings) to 23 s (600 k-points) on 4 vCPUs (AMD EPYC), summing to 80 s.", "r²SCAN relaxation, 2 runs (13 atoms): 9 s (245 k-points, 5 steps) and 13 s (600 k-points, 4 steps) on 16 vCPUs (AMD EPYC).", "r²SCAN single point with band energies (13 atoms, 320 k-points, bands at 125 k-points): 12 s on 16 vCPUs (AMD EPYC).", "Together these used 15 vCPU-minutes."]}}